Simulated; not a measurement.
{"formula": "Ba4Ti3O10", "space_group": "Fmm2", "property": "point defect", "of": {"defect": "C on O's site", "site": ["O", "8d", 0.244, 0, 0.2691]}, "method": {"name": "HSE06 supercell at one k-point, with the atoms held where r²SCAN left them after a search in PBEsol, and corrected for its size", "program": "VASP 6.6.1, with our DFT code for the band gap and the permittivities, and pydefect 0.10.1 for the correction", "known_error": "Only two deep acceptors' levels were checked, which were 0.06 and 0.13 eV deeper than measured."}, "notes": ["In such a compound of Ti, HSE06's gap may be too wide as well as too narrow, and the levels' depths err with it.", "The remaining notes are on the crystal's structure and ground state.", "The gap in r²SCAN is typically 20 to 30% too narrow, by our tests."], "caution": "Some of these results are doubtful; see the notes after them.", "values": {"host_band_gap_eV": 3.84, "stable_charges": [4, 0, -2], "further_charges_may_be_stable": true, "transition_levels": [{"charges": "+4/0", "above_valence_band_eV": 2.69, "below_conduction_band_eV": 1.15}, {"charges": "0/-2", "above_valence_band_eV": 2.77, "below_conduction_band_eV": 1.07}]}, "structure": {"cell": {"a": 5.701, "b": 29.168, "c": 5.722}, "sites": [["Ba", "8c", 0, 0.0677, 0], ["Ba", "8c", 0, 0.2016, 0.0016], ["Ti", "4a", 0, 0, 0.4855], ["Ti", "8c", 0, 0.1374, 0.4879], ["O", "8c", 0, 0.068, 0.5158], ["O", "8c", 0, 0.2036, 0.5152], ["O", "8d", 0.244, 0, 0.2691], ["O", "16e", 0.2446, 0.1369, 0.2669]], "relaxed_in": "r²SCAN", "starting_structure": "a calculated one from the Materials Project"}, "ground_state": {"method": "r²SCAN", "program": "our DFT code", "energy_above_hull_meV_per_atom": 3, "magnetic_order": "none"}, "notes_on_the_results": {"notes": ["Charges from +4 to −2 were calculated, in a supercell of 85 atoms whose images lie 9.0 Å apart. There, at one mean-value k-point, away from Γ, VASP relaxed 29 defect structures with PBEsol, and then, with r²SCAN, the best at each charge that the defect held. A relaxation stops, often at its first step in the second functional, once it is predicted to gain under 4 meV more in the first or 8 meV in the second, and that gain is counted. One that runs out of steps may have up to 50 meV left. The size correction (after Kumagai and Oba) uses a static permittivity of 29 to 44 by axis. Of three sites it is on the one that is lowest at a charge of −2, by 0.07 and 0.11 eV in PBEsol. Its other charges were started only there, and on another site its levels may differ. Of the four sites that O has, only three were calculated.", "VASP then ran HSE06 on seven of the defect's structures and on the perfect cell, with the atoms held. Those are the states that were stable in r²SCAN or might become so, and the hybrid hasn't tested any other charge. The valence-band top is the perfect cell's highest level, moved by r²SCAN's step from its k-point to the true top, and the gap of 3.8 eV is HSE06's by our DFT code.", "As the Fermi level rises through the gap, the defect's charge goes from +4 to 0, then −2. (+4/0) lies 2.69 eV above the valence-band top and 1.15 eV below the conduction-band bottom. It takes more than one electron at once, but there the charge +3 lies 0.05 eV higher, +2 lies 0.03 eV higher and +1 lies 0.06 eV higher, so near that a negative U isn't shown. (0/−2) lies 2.77 eV above the valence-band top and 1.07 eV below the conduction-band bottom. It takes more than one electron at once, but there the charge −1 lies 0.03 eV higher, so near that a negative U isn't shown.", "Counting from the valence-band top, the study from r²SCAN's energies, in the same gap, has (+4/0) at 2.50 eV; (0/−1) at 2.76 eV; (−1/−2) at 2.81 eV.", "At a charge of −2, it has 2 Ti at 1.90 Å, where O had 2 Ti at 1.86 to 2.18 Å. At a charge of 0, with two unpaired electrons and 63% of the atoms' spin on one C, it has 2 Ti at 2.09 to 2.13 Å and 4 Ba at 2.81 to 2.91 Å, where O had 2 Ti at 1.86 to 2.18 Å and 4 Ba at 2.79 to 2.86 Å. At a charge of +4, it has 2 O at 1.28 Å and 1 Ti at 1.99 Å, where O had 2 Ti at 1.86 to 2.18 Å (of which 1 Ti is now 4.13 Å away), and lies 2.1 Å off the site, and one Ti atom has moved 0.8 Å off its site.", "At a charge of +4, HSE06 leaves a force of 0.9 eV/Å, net of any in the perfect cell, on an atom, so that state might gain up to some tenths of an eV by relaxing.", "No charge more positive than +4 was calculated, though it may reach one, so a level may be missing. Each charge's spin was chosen at a k-point that splits degenerate levels, and in PBEsol unless another came close there, so a higher one may be the true one. At a charge of +4 it has moved so far that it is really an interstitial beside a vacancy. Only the nearest neighbours are listed, so longer bonds may be left out."]}, "run_times": {"this_property": ["Our DFT code, r²SCAN single point (17 atoms, 40 k-points): 17 s on 4 vCPUs (AMD EPYC).", "Our DFT code, HSE06 single point with band energies (17 atoms, 49 k-points, bands at 4 k-points): 2.2 min on 16 vCPUs (AMD EPYC).", "Our DFT code, r²SCAN single point with band energies (17 atoms, 81 k-points, bands at 4 k-points): 24 s on 4 vCPUs (AMD EPYC).", "Our DFT code, r²SCAN DFPT Γ-point phonons, permittivity and Born charges with their ground state (17 atoms, 60 k-points, further k-points of its own for the field's response): 45 s on 16 vCPUs (AMD EPYC).", "pydefect, finite-size charge corrections, 37 runs: 2 to 4 s each on 4 vCPUs, summing to 1.7 min.", "Its runs, timed or not, include those on the perfect crystal, and the semilocal search for the defect's structures."]}}